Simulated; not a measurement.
{"formula": "Ge3As4", "space_group": "P-43m", "property": "elastic stiffness", "method": {"name": "r²SCAN, from the stresses under strains of about 1% with the atoms relaxed, at 0 K", "program": "dft", "known_error": "In our tests of r²SCAN on semiconductors and insulators without moments, the bulk modulus was typically 6% from the measured one (167 crystals), and the shear modulus 4%, mostly too high (57). The strained cells have tetrahedra with Blöchl's correction."}, "notes": ["The constants are the independent ones, in Voigt's notation.", "The first three moduli are a polycrystal's, as Hill's means of Reuss's and Voigt's bounds, and they give the sound speeds and the Debye temperature. The hydrostatic bulk modulus is a single crystal's, in the limit of zero pressure. The minimum conductivity is Cahill's estimate of what vibrations alone would carry in the same solid fully disordered, at high temperature, and isn't the crystal's.", "An elastically stable crystal can still have unstable vibrations."], "caution": "The crystal's structure or ground state is in some doubt; see the notes after the results.", "values": {"bulk_modulus_GPa": 55.3, "shear_modulus_GPa": 35.6, "young_modulus_GPa": 88.0, "poisson_ratio": 0.23, "elastically_stable": true, "elastic_constants_GPa": {"C11": 91.3, "C12": 37.4, "C44": 43.0}, "density_g_per_cm3": 5.27, "hydrostatic_bulk_modulus_GPa": 55.3, "bulk_modulus_bounds_GPa": [55.3, 55.3], "shear_modulus_bounds_GPa": [34.7, 36.6], "universal_anisotropy_index": 0.27, "bulk_over_shear_modulus": 1.55, "young_moduli_along_x_y_z_GPa": [69.6, 69.6, 69.6], "linear_compressibilities_along_x_y_z_per_TPa": [6.02, 6.02, 6.02], "longitudinal_sound_speed_km_per_s": 4.42, "transverse_sound_speed_km_per_s": 2.6, "mean_sound_speed_km_per_s": 2.88, "debye_temperature_K": 300, "minimum_lattice_thermal_conductivity_W_per_m_K": 0.66}, "structure": {"cell": {"a": 5.463}, "sites": [["Ge", "3c", 0, 0.5, 0.5], ["As", "4e", 0.2207, 0.2207, 0.2207]], "relaxed_in": "r²SCAN", "starting_structure": "a calculated one from the Materials Project"}, "ground_state": {"method": "r²SCAN", "program": "dft", "energy_above_hull_meV_per_atom": 56, "magnetic_order": "none"}, "notes_on_the_results": {"notes": ["The remaining notes are on the crystal's structure and ground state.", "In r²SCAN, a gap as narrow as this crystal's is often half the real one, or less."]}, "run_times": {"this_property": ["r²SCAN relaxation in a fixed cell for the elastic constants, 2 runs (7 atoms, 13×13×13 k-mesh, 4 steps): 30 to 33 s each on 16 vCPUs (AMD EPYC)."]}}